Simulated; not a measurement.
{"subject": "InAlP₂ with Cd on 6.25% of the In sites (6.8×10²⁰ cm⁻³)", "series": ["Dopants on 6.25% of the In sites of InAlP₂ (6.8×10²⁰ cm⁻³)", "Cd on In in InAlP₂"], "host": {"name": "InAlP₂", "space_group": "P-4m2", "conventional_vectors_ang": {"a": [0.0, -4.016, 0.0], "b": [4.016, 0.0, 0.0], "c": [0.0, 0.0, 5.694]}, "about": "Its lattice was relaxed beforehand in our DFT code, with r²SCAN. It's an ordered model of an alloy whose real crystals are usually disordered.", "conduction_edge_at": "M", "valence_edge_at": "Γ"}, "cell": {"about": "One neutral dopant in a periodic cell with the undoped lattice, so the dopants form an ordered array, all of them substitutional, with no pairs, clusters or compensating defects. It doesn't show whether so much can be dissolved, or how much of it would be active in a real sample. In particular, one neutral dopant can't form a negative DX centre by taking another's electron.", "formula": "In15Al16P32Cd", "nearest_dopants_apart_ang": 11.4, "vectors_ang": [[0.0, 0.0, -11.388], [8.033, 8.033, 5.694], [8.033, -8.033, -5.694]]}, "structure": {"method": "r²SCAN in VASP 6.6.1 (our patched build), on a k-mesh of 3×3×3, through Γ, with our own optimiser. PBEsol first relaxed 6 starts with no symmetry in a cell of 64 atoms: the dopant on its site, with its neighbours moved out or in, with a bond broken in either of two ways, and shaken. r²SCAN then relaxed the lowest few there, each with the symmetry that it nearly had, and the best once more with no symmetry and a bond stretched. A form with less symmetry is taken only if it's lower by about 0.03 eV. In r²SCAN, a dopant whose valence differs from the replaced atom's began with a moment, and unless one is given lost it, or was lower without it. A hybrid's own relaxation, which wasn't run, might trap a carrier that this leaves free.", "site": "In site, beside 4 P", "point_group": "-42m", "keeps_the_site's_symmetry": true, "dopant's_move_ang": 0.0, "bonds_ang": ["P 2.545", "P 2.545", "P 2.545", "P 2.545"], "the_replaced_atom's_bonds_ang": ["P 2.538", "P 2.538", "P 2.538", "P 2.538"], "atoms_near_the_dopant_ang": ["Cd 0.000 0.000 0.000", "P 0.000 1.999 1.576", "P 1.999 0.000 -1.576", "P -1.999 0.000 -1.576", "P 0.000 -1.999 1.576", "In 3.982 0.000 -0.011", "In -3.982 0.000 -0.011", "In 0.000 3.982 0.011", "In 0.000 -3.982 0.011", "Al 1.993 2.014 2.852", "Al -1.993 2.014 2.852", "Al -2.014 -1.993 -2.852", "Al 2.014 -1.993 -2.852", "Al 2.014 1.993 -2.852", "Al -2.014 1.993 -2.852", "Al -1.993 -2.014 2.852", "Al 1.993 -2.014 2.852"]}, "lattice_strain": {"method": "r²SCAN in VASP 6.6.1 (our patched build): the doped cell's stress, less the undoped cell's and corrected for the plane waves' cutoff and the forces left on its atoms, over the host's stiffness. This is the strain that would free the cell, to first order, averaged over the dopant's orientations. It includes the free carriers' own effect. The bands below are at the undoped lattice, and the gap's further change is the undoped host's under this strain, in r²SCAN.", "known_error": "Against measured lattices, for 17 dopants in Si, Ge, diamond, GaAs, GaSb and two oxides, the median error in the strain over the dopants' density was 0.25 Å³, or 9%, with every sign right, which passed our check. In those oxides, Nb's in SrTiO₃ was 1% too large, and Sn's in In₂O₃ 37% too small. It has no layered host.", "mean_linear_strain_percent": -0.018, "by_axis_percent": {"across c": -0.205, "along c": 0.357}, "linear_strain_over_the_dopants'_density_ang3": -0.26, "gap's_further_change_eV": -0.02}, "bands": {"method": "Each method is a self-consistent run in VASP 6.6.1 (our patched build) on the structure above, with a Gaussian smearing of 0.08 eV and no spin–orbit coupling. Our own script unfolds its orbitals by projecting them on the host's Bloch states. A doped cell's band edge is where most of the weight of the host's edge state has gone, so the dopant's own states may lie in the gap beyond it. Where the dopant splits degenerate states, an edge or valley is the mean of those that fold onto one k-point of the cell. Changes are from the same cell with no dopant, and an edge's own shift is against the mean potential at the cores of the host's atoms beyond the dopant's neighbours. A share on an atom is that of the weight within all the atoms' spheres. Carriers count as free where over half of their orbital (or 35%, if that gives a whole number of them) lies on the host's few states nearest the edge, or nearly all on its nearest dozen, and the edge itself holds some. Two filled orbitals that share one such state evenly count as one. The plane waves reach 330 eV, with the PAW files Al_GW, Cd_GW, In_d_GW and P_GW. The undoped host's Fermi surface for that many carriers comes from fine k-meshes of its primitive cell, in the same method, at 0 K, and gives the rigid bands' values. The unfolded band's shift and slope at 4 pairs of k-points then give the values with the dopant, and those with the same carriers in a uniform background in its place. Those points lie away from the array's Bragg planes, on HSE06's surface for the nearest of 0.5, 1, 2 or 3 carriers in the cell. An ordered array also slows an orbital just by mixing in the host's states that it folds nearby, as a random alloy wouldn't. So the slope is divided by that which the same mixture of up to 14 of the nearest would have in the rigid bands. The Fermi level and the edges keep the array's repulsion between those states, except among nearly level ones, whose mean is taken. The optical mass is ne²/ε₀ωp², with ωp unscreened, so a measured plasma edge lies lower by about √ε∞. It has no enhancement by phonons. None of these functionals has the carriers' dynamical screening, which narrows a real doped crystal's gap, and only the hybrid has part of their exchange. The array folds host states near the valence edge onto each other, and the dopant's self-consistent potential mixes them. The scattering potential is the root-mean-square matrix element between those that first become nearly level, about 0.19 eV from the edge and 0.55 Å⁻¹ apart, times the cell's volume. Where a second band is nearly level at the same wavevector, the mean includes the element with it too, which may be zero by symmetry. In the Born approximation the rate of scattering between them goes as its square. It isn't a mobility, and says nothing of scattering between other states. It's left out where the dopant mixes them strongly with further levels.", "known_error": "The masses missed our check against measured plasma energies: for 10 pairs of host and dopant, HSE06's median error was 32%, and the meta-GGAs' 19 to 34%. In HSE06, Mo in In₂O₃ got no mass, and counts as a miss. P in Ge was within 1%, Sn in In₂O₃ about 10% too light, C in GaAs 45% too heavy, and Nb in SrTiO₃ 65% too light. Two labs' masses for Al in ZnO themselves differ by a factor of 1.8. The rise of the absorption edge, or of the Fermi level over the valence edge, missed our check: for 10 donors in oxides and GaN, HSE06's was always above the measured one, by a median of 0.24 eV, or 82%, and the meta-GGAs' by 0.23 to 0.29 eV. It had the right order in 39 of the 41 pairs of one lab's samples that differ by over 0.05 eV. The gap's narrowing by carriers missed our check: for Si in β-Ga₂O₃ and Zn in GaAs, HSE06 gave only about 12% of that inferred from measurements, and the meta-GGAs about 5%. In our tests on F in ZnO and Al in Si, a cutoff of 620 eV with finer grids moved the meta-GGAs' change of gap, Fermi level and mass by at most 1%. For Al in 54 atoms of Si, a finer k-mesh moved HSE06's by 3%, 1% and under 1%. The array's shape matters. For 147 dopants in two shapes of cell, scaled to one concentration, r²SCAN's change of gap differed by a median of 0.012 eV (28% of it), and for one in ten by over 0.04 eV, or more than its own size. Between two shapes of cell, for 120 donors and acceptors in r²SCAN, the dopant's effect on the Fermi level differed by a median of 0.006 eV (2% of its depth), and for one in ten by over 0.04 eV (9%). Its effect on the mass differed by under 4% of the mass for nine in ten.", "HSE06, a screened hybrid": {"k_mesh": "2×2×2, shifted off Γ", "spin": "It was run without spin.", "outcome": "Each dopant gives 1 free hole to the host's valence band, or 6.8×10²⁰ cm⁻³.", "undoped_gap_eV": 2.267, "gap_change_eV": -0.067, "conduction_edge": {"shift_eV": 0.062, "weight_kept_percent": 99, "on_the_dopant_percent": 1.4}, "valence_edge": {"shift_eV": 0.13, "weight_kept_percent": 94, "on_the_dopant_percent": 3.1}, "next_valleys": [{"band": "conduction", "at": "0.21 of the way from Γ to Z", "from_the_edge_when_undoped_eV": 0.135, "change_eV": 0.001}, {"band": "conduction", "at": "R", "from_the_edge_when_undoped_eV": 0.323, "change_eV": 0.007}], "free_holes": {"with_the_dopant": {"fermi_level_below_the_valence_edge_eV": 0.217, "fermi_level_below_the_conduction_edge_eV": 2.417, "optical_mass_in_electron_masses": 0.63, "unscreened_plasma_energy_eV": 1.22}, "undoped_in_a_uniform_background": {"gap_change_eV": -0.005, "fermi_level_below_the_valence_edge_eV": 0.233, "optical_mass_in_electron_masses": 0.616, "unscreened_plasma_energy_eV": 1.23}, "undoped_with_rigid_bands": {"fermi_level_below_the_valence_edge_eV": 0.219, "optical_mass_in_electron_masses": 0.631, "optical_mass_by_axis": {"across c": 0.6, "along c": 0.705}, "unscreened_plasma_energy_eV": 1.22, "states_at_the_fermi_level_per_eV_cm3": 6.5e+21}}, "band_at_the_fermi_surface": {"slope_over_the_undoped_band's": 1.0, "at_each_pair_of_k_points": [0.98, 0.96, 1.03, 1.01], "with_only_the_seven_nearest_put_down_to_the_array": 0.97, "with_the_array's_own_slowing": 0.9, "weight_kept_percent": 85, "on_the_dopant_percent": 4.3, "mostly_in_its_shell": "p", "on_the_replaced_atom_when_undoped_percent": 1.1}, "scattering_potential_for_holes_eV_ang3": 88.0}, "r²SCAN, a meta-GGA": {"k_mesh": "5×5×5, through Γ", "spin": "It was started with a moment, and lost it.", "outcome": "Each dopant gives 1 free hole to the host's valence band, or 6.8×10²⁰ cm⁻³.", "undoped_gap_eV": 1.919, "gap_change_eV": -0.029, "conduction_edge": {"shift_eV": 0.06, "weight_kept_percent": 99, "on_the_dopant_percent": 1.4}, "valence_edge": {"shift_eV": 0.088, "weight_kept_percent": 95, "on_the_dopant_percent": 3.1}, "next_valleys": [{"band": "conduction", "at": "0.21 of the way from Γ to Z", "from_the_edge_when_undoped_eV": 0.133, "change_eV": 0.002}, {"band": "conduction", "at": "R", "from_the_edge_when_undoped_eV": 0.264, "change_eV": 0.006}], "free_holes": {"with_the_dopant": {"fermi_level_below_the_valence_edge_eV": 0.197, "fermi_level_below_the_conduction_edge_eV": 2.088, "optical_mass_in_electron_masses": 0.681, "unscreened_plasma_energy_eV": 1.17}, "undoped_in_a_uniform_background": {"gap_change_eV": 0.028, "fermi_level_below_the_valence_edge_eV": 0.211, "optical_mass_in_electron_masses": 0.661, "unscreened_plasma_energy_eV": 1.19}, "undoped_with_rigid_bands": {"fermi_level_below_the_valence_edge_eV": 0.213, "optical_mass_in_electron_masses": 0.656, "optical_mass_by_axis": {"across c": 0.619, "along c": 0.743}, "unscreened_plasma_energy_eV": 1.2, "states_at_the_fermi_level_per_eV_cm3": 6.8e+21}, "rigid_bands'_change_with_spin_orbit_coupling": {"fermi_level's_depth_eV": 0.025, "optical_mass_percent": 3}}, "band_at_the_fermi_surface": {"slope_over_the_undoped_band's": 0.96, "at_each_pair_of_k_points": [0.93, 0.92, 0.99, 0.98], "with_only_the_seven_nearest_put_down_to_the_array": 0.93, "with_the_array's_own_slowing": 0.87, "weight_kept_percent": 86, "on_the_dopant_percent": 4.4, "mostly_in_its_shell": "p", "on_the_replaced_atom_when_undoped_percent": 1.1}, "scattering_potential_for_holes_eV_ang3": 76.0}, "TASK, a meta-GGA made for band gaps": {"k_mesh": "5×5×5, through Γ", "spin": "It was started with a moment, and lost it.", "outcome": "Each dopant gives 1 free hole to the host's valence band, or 6.8×10²⁰ cm⁻³.", "undoped_gap_eV": 2.309, "gap_change_eV": -0.024, "conduction_edge": {"shift_eV": 0.072, "weight_kept_percent": 98, "on_the_dopant_percent": 1.7}, "valence_edge": {"shift_eV": 0.097, "weight_kept_percent": 95, "on_the_dopant_percent": 3.3}, "next_valleys": [{"band": "conduction", "at": "0.21 of the way from Γ to Z", "from_the_edge_when_undoped_eV": 0.373, "change_eV": -0.01}, {"band": "conduction", "at": "R", "from_the_edge_when_undoped_eV": 0.367, "change_eV": -0.005}], "free_holes": {"with_the_dopant": {"fermi_level_below_the_valence_edge_eV": 0.201, "fermi_level_below_the_conduction_edge_eV": 2.486, "optical_mass_in_electron_masses": 0.672, "unscreened_plasma_energy_eV": 1.18}, "undoped_in_a_uniform_background": {"gap_change_eV": 0.018, "fermi_level_below_the_valence_edge_eV": 0.218, "optical_mass_in_electron_masses": 0.645, "unscreened_plasma_energy_eV": 1.21}, "undoped_with_rigid_bands": {"fermi_level_below_the_valence_edge_eV": 0.22, "optical_mass_in_electron_masses": 0.64, "optical_mass_by_axis": {"across c": 0.608, "along c": 0.718}, "unscreened_plasma_energy_eV": 1.21, "states_at_the_fermi_level_per_eV_cm3": 6.5e+21}}, "band_at_the_fermi_surface": {"slope_over_the_undoped_band's": 0.95, "at_each_pair_of_k_points": [0.92, 0.91, 0.98, 0.97], "with_only_the_seven_nearest_put_down_to_the_array": 0.92, "with_the_array's_own_slowing": 0.86, "weight_kept_percent": 85, "on_the_dopant_percent": 4.7, "mostly_in_its_shell": "p", "on_the_replaced_atom_when_undoped_percent": 1.0}, "scattering_potential_for_holes_eV_ang3": 82.0, "notes": ["This method puts another state lowest at the conduction edge's k-point than the others do, so its edge and its change of gap are that state's."]}, "LAK, a meta-GGA made for gaps and bonding": {"k_mesh": "5×5×5, through Γ", "spin": "It was started with a moment, and lost it.", "outcome": "Each dopant gives 1 free hole to the host's valence band, or 6.8×10²⁰ cm⁻³.", "undoped_gap_eV": 2.322, "gap_change_eV": -0.037, "conduction_edge": {"shift_eV": 0.06, "weight_kept_percent": 99, "on_the_dopant_percent": 1.4}, "valence_edge": {"shift_eV": 0.097, "weight_kept_percent": 93, "on_the_dopant_percent": 3.5}, "next_valleys": [{"band": "conduction", "at": "0.21 of the way from Γ to Z", "from_the_edge_when_undoped_eV": 0.137, "change_eV": 0.0}, {"band": "conduction", "at": "R", "from_the_edge_when_undoped_eV": 0.323, "change_eV": 0.003}], "free_holes": {"with_the_dopant": {"fermi_level_below_the_valence_edge_eV": 0.183, "fermi_level_below_the_conduction_edge_eV": 2.468, "optical_mass_in_electron_masses": 0.723, "unscreened_plasma_energy_eV": 1.14}, "undoped_in_a_uniform_background": {"gap_change_eV": 0.024, "fermi_level_below_the_valence_edge_eV": 0.199, "optical_mass_in_electron_masses": 0.699, "unscreened_plasma_energy_eV": 1.16}, "undoped_with_rigid_bands": {"fermi_level_below_the_valence_edge_eV": 0.201, "optical_mass_in_electron_masses": 0.695, "optical_mass_by_axis": {"across c": 0.662, "along c": 0.77}, "unscreened_plasma_energy_eV": 1.16, "states_at_the_fermi_level_per_eV_cm3": 7e+21}}, "band_at_the_fermi_surface": {"slope_over_the_undoped_band's": 0.96, "at_each_pair_of_k_points": [0.93, 0.92, 0.99, 0.98], "with_only_the_seven_nearest_put_down_to_the_array": 0.92, "with_the_array's_own_slowing": 0.85, "weight_kept_percent": 83, "on_the_dopant_percent": 5.0, "mostly_in_its_shell": "p", "on_the_replaced_atom_when_undoped_percent": 1.1}, "scattering_potential_for_holes_eV_ang3": 82.0}, "agreement": "The methods agree on the number of free carriers. At the undoped lattice the gap narrows in HSE06, r²SCAN, TASK and LAK. Against the rigid bands', the optical mass changes by no more than 8% in HSE06, r²SCAN, TASK and LAK."}, "run_times": ["PBEsol relaxation of a doped cell in VASP, 6 runs (64 atoms): 225 to 498 s each on 8 vCPUs (AMD EPYC, Intel Xeon).", "r²SCAN relaxation of a doped cell in VASP, 3 runs (64 atoms): 412 to 2,593 s each on 32 vCPUs (AMD EPYC).", "r²SCAN bands of the doped cell in VASP, 2 runs (64 atoms): 1,262 to 2,956 s each on 32 vCPUs (AMD EPYC).", "r²SCAN stress of the doped cell in VASP (64 atoms): 3,647 s on 32 vCPUs (AMD EPYC).", "r²SCAN stress of the undoped cell in VASP (64 atoms): 1,398 s on 32 vCPUs (AMD EPYC).", "r²SCAN bands of the undoped cell in VASP (64 atoms): 1,363 s on 32 vCPUs (AMD EPYC).", "r²SCAN bands of the undoped cell with carriers in a uniform background in VASP (64 atoms): 1,674 s on 32 vCPUs (Intel Xeon).", "TASK bands of the doped cell in VASP (64 atoms): 2,984 s on 32 vCPUs (AMD EPYC).", "TASK bands of the undoped cell in VASP (64 atoms): 1,674 s on 32 vCPUs (AMD EPYC).", "TASK bands of the undoped cell with carriers in a uniform background in VASP (64 atoms): 1,071 s on 32 vCPUs (AMD EPYC).", "LAK bands of the doped cell in VASP (64 atoms): 3,260 s on 32 vCPUs (AMD EPYC).", "LAK bands of the undoped cell in VASP (64 atoms): 798 s on 32 vCPUs (AMD EPYC).", "LAK bands of the undoped cell with carriers in a uniform background in VASP (64 atoms): 1,392 s on 32 vCPUs (Intel Xeon).", "HSE06 bands of the doped cell in VASP (64 atoms): 7,993 s on 32 vCPUs (AMD EPYC).", "HSE06 bands of the undoped cell in VASP (64 atoms): 6,565 s on 32 vCPUs (Intel Xeon).", "HSE06 bands of the undoped cell with carriers in a uniform background in VASP (64 atoms): 6,407 s on 32 vCPUs (Intel Xeon)."]}